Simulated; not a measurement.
{"step": "Si2H6* + Cl* → SiH3SiH2* + HCl*", "covered_by": "Cl*, 10 in the cell, or 8.1 a nm²", "face": "tetragonal MoSi₂(112)", "about": "Part of a network of reactions for the thermal atomic layer deposition of MoSi2 on itself. The slab was cut from the crystal at rev-vdW-DF2's lattice (a = 3.215, c = 7.867 Å), and is 8.3 Å thick, with its lowest 57% of atoms held and Si outermost. In rev-vdW-DF2 it had the lowest surface energy of 19 endings of 9 low-index faces that aren't polar, each in its smallest cell, at chemical potentials midway between those of the film's equilibria with its two neighbouring solids. In rev-vdW-DF2's tests of this slab with Cl, CO and an adatom, a finer k-mesh than the energies' moved an energy of adsorption by up to 0.02 eV (1.8%), a wider cell (where the site was the same) by 0.03 eV (2.3%), and more held layers by 0.09 eV (7.4%), where the percentages are of those energies' mean size. Its outer atoms shift off their symmetric places, in patterns that lie within 0.02 eV a cell of one another. The film is taken to be this form of the crystal, though it may grow in another, or be amorphous.", "method": "Plane-wave PAW DFT in our DFT code. rev-vdW-DF2 made the structures and vibrations, from starts that learned potentials proposed, and r²SCAN+rVV10, optB88-vdW and RPBE are single points on those structures. optB88-vdW is close kin to rev-vdW-DF2, so their agreement shows little. RPBE has no dispersion, so it binds large fragments too weakly, to the slab and to each other. A star marks what is adsorbed. Energies are electronic, with no zero-point energy unless they say so. PET-MAD ran with D3 dispersion. The slab is Mo24Si60, with its lowest 48 atoms held, in a cell of 1.24 nm² by 27.5 Å, with a dipole correction. Its k-mesh is 2×2 shifted for structures and 3×3 for energies, which are extrapolated from a Gaussian smearing of 0.2 eV. Each energy had a search for lower electronic states. rev-vdW-DF2's also tested for a magnet, and the other methods have spin only where it found one. In a bond or a structure the slab's atoms are marked (s) and the layer's (l), and z is from the slab's highest atom under the layer alone. Atoms count as bonded within 1.22 times the sum of their covalent radii plus 0.1 Å, and hollows of different stacking aren't told apart. Wavenumbers are with the slab held still, so by the reduced mass the stretch of a bond to one of its atoms is too low, by up to about half where that atom is much the lighter. The layer is held still too, so the stretch of a heavy atom's bond to one of its light atoms can be several times too low. The layer's copies are spectators, and whatever the equation names is added to them. Every structure has that same count, which stay whole on the slab but are arranged anew, and its energy is taken against the layer alone, as its own search arranged it, which needn't be the lowest way. What is added can squeeze the spectators into the rest of a small cell, which can cost more than on a wide face at this coverage. Only a metal atom that is added, bare or in a complex, may bond to spectators, and not if one of its ligands is their like. Any other bond to one counts as another species, and so as another step. Whether such a layer would form, or last at a process's temperature, isn't tested here. Each reactant and product is at its lowest found, in a cell of its own with the whole layer. But Si2H6* was sought by landing the free molecule, so a lower form may lie behind a barrier. A path may pass through such a form, and the values still count from the given one.", "the_layer_alone_in_rev-vdW-DF2": {"copies_by_their_bonds": {"Cl to 1 Si": 7, "Cl to 1 Mo and 1 Si": 3}, "it_rebuilds_the_face": "It moves atoms of the slab by up to about 1.3 Å."}, "search": "The learned potential PET-MAD began 18 scans and 40 guesses with the bonds half made, tried tops in 112 further arrangements of the spectators, and refined the lowest. DFT tried 3 of its lowest paths, and a lower one may exist. Moves between sites, of the spectators too, are taken to be faster than the step.", "known_errors": ["Against 15 barriers of small molecules on Ru, Rh, Ir and NiAl, derived from measurements (three are those of functionals that match molecular beams, one of them RPBE), the mean absolute error was 0.41 eV (46% of the mean size) in rev-vdW-DF2, 0.50 (55%) in r²SCAN+rVV10, 0.35 (39%) in optB88-vdW and 0.16 (18%) in RPBE. On average rev-vdW-DF2 put the 7 from the gas 0.56 eV (77%) too low, the 5 splittings on the surface 0.29 eV (31%) too low and the 3 recombinations 0.28 eV (22%) too high. In rev-vdW-DF2, 29 differences between them of over 0.2 eV (0.87 on average) were 58% off, and 86% had the right sign. So rev-vdW-DF2 missed our pass mark (0.2 eV and 25%, with differences under 50% off and 85% right in sign). RPBE met it. Trends between faces are barely tested. No measured case had a halogen, a precursor or a large ligand, or was on Mo or a silicide.", "That check is of clean faces. Among spectators only two values were checked, water's binding among O on Ru and CO's barrier to burning among O on Rh (with 0.44 of a layer, against the measured 0.5), and the mean absolute error was 0.18 eV (20% of the mean size) in rev-vdW-DF2, 0.33 (37%) in r²SCAN+rVV10, 0.18 (21%) in optB88-vdW and 0.27 (30%) in RPBE. These are too few for a pass.", "A lower arrangement may exist. A fragment that is no step's reactant has seldom had such a start.", "Of 161 random states and tops on covered faces, a search twice as long from another seed found one lower by over 0.1 eV for 29 (18%), by 1.12 eV at most, and only a higher one for 25. It found one for 1 of the 2 that had none.", "In 14 random cases with no spin in the narrower cells, VASP's r²SCAN+rVV10 gave the saddles' heights over their two ends within 0.008 eV of this program's on average (1.0% of their mean size), and 0.04 eV at worst."], "outcome": "The top is a saddle that was converged on DFT's forces, with a negative curvature along its mode. DFT relaxations from its two sides gave the structures before and after it. Those could stop at 0.05 eV/Å, so either may be a shelf and no true minimum.", "top_above_the_reactants_eV": {"covered": {"rev-vdW-DF2": 1.89, "r²SCAN+rVV10": 2.1, "optB88-vdW": 2.12, "RPBE": 2.37, "range": "0.48 eV, 23% of their mean size (0.23 eV without RPBE)"}, "clean": {"rev-vdW-DF2": 1.41, "r²SCAN+rVV10": 1.5, "optB88-vdW": 1.51, "RPBE": 1.63}}, "top_above_the_products_eV": {"covered": {"r²SCAN+rVV10": 1.43, "optB88-vdW": 1.45, "RPBE": 1.9}, "clean": {"rev-vdW-DF2": 0.81, "r²SCAN+rVV10": 0.89, "optB88-vdW": 0.86, "RPBE": 1.06}}, "reaction_energy_eV": {"covered": {"r²SCAN+rVV10": 0.67, "optB88-vdW": 0.67, "RPBE": 0.47, "signs": "agree"}, "clean": {"rev-vdW-DF2": 0.6, "optB88-vdW": 0.66, "RPBE": 0.57}}, "rise_of_the_top_from_the_clean_face_eV": {"rev-vdW-DF2": 1.73, "r²SCAN+rVV10": 1.89, "optB88-vdW": 1.86, "RPBE": 2.59, "range": "0.86 eV, 43% of their mean size (0.16 eV without RPBE)", "signs": "agree"}, "rates": {"about": "By transition-state theory, at kT/h over the highest in free energy of the top and the two sides, with no tunnelling, diffusion or count of equivalent paths. Where two fragments meet, a constant is per site, and is to be multiplied by both coverages. The adsorbate's atoms vibrate harmonically on a rigid slab, with imaginary modes and those under 50 cm⁻¹ raised to that, which understates the entropy of what is loosely bound. They leave out the layer's own vibrations and the entropy of its arrangements.", "°C": [200, 300, 400], "forward": {"rev-vdW-DF2_zero_point_change_to_the_top_eV": -0.1, "rev-vdW-DF2_prefactor_over_the_top_at_300_°C_per_s": "1.2e+12", "log10_rate_constant_per_s": {"rev-vdW-DF2": [-7.0, -3.6, -1.3], "r²SCAN+rVV10": [-9.3, -5.5, -2.9], "optB88-vdW": [-9.5, -5.7, -3.0], "RPBE": [-12.1, -7.9, -4.9], "range": [5.1, 4.3, 3.6], "range_without_RPBE": [2.5, 2.1, 1.7]}}, "backward": {"rev-vdW-DF2_zero_point_change_to_the_top_eV": -0.08, "rev-vdW-DF2_prefactor_over_the_top_at_300_°C_per_s": "2.1e+11", "log10_rate_constant_per_s": {"rev-vdW-DF2": [-1.4, 0.8, 2.4], "r²SCAN+rVV10": [-3.0, -0.5, 1.2], "optB88-vdW": [-3.3, -0.7, 1.1], "RPBE": [-8.0, -4.7, -2.3], "range": [6.6, 5.5, 4.7], "range_without_RPBE": [1.9, 1.5, 1.3]}}}, "in_rev-vdW-DF2": {"apart": {"Si2H6*": "it lies clear of the slab", "Cl*": "Cl to 1 Si", "HCl*": "it lies clear of the slab", "SiH3SiH2*": "Si to 1 Si"}, "along_the_path": {"before": {"eV_against_the_top_on_the_structures_mesh": -0.89, "parting_Si1–H4_Å": 1.53, "forming_H4–Cl9_Å": 3.0, "bonded": "Cl to 1 Si"}, "top": {"eV_against_the_top_on_the_structures_mesh": 0.0, "parting_Si1–H4_Å": 1.78, "forming_H4–Cl9_Å": 1.62, "bonded": "Si to 1 Si; Cl to 1 Si"}, "after": {"eV_against_the_top_on_the_structures_mesh": -0.97, "parting_Si1–H4_Å": 4.28, "forming_H4–Cl9_Å": 1.3, "bonded": "Si to 1 Si"}}, "at_the_top": {"bonds_to_the_slab_Å": {"Si1–Si(s)": [2.66], "Cl9–Si(s)": [2.46]}, "own_bonds_Å": {"Si1–H2": 1.49, "Si1–H3": 1.49, "Si1–H4": 1.78, "Si1–Si5": 2.36, "Si5–H6": 1.49, "Si5–H7": 1.5, "Si5–H8": 1.49, "H4–Cl9": 1.62}, "bader_charge_e": -0.21, "bader_charges_e": {"Si1": 1.4, "H4": -0.07, "Si5": 2.04, "H6": -0.63, "H7": -0.64, "H8": -0.63, "Cl9": -0.46}, "work_function_eV": {"the_layer_alone": 5.7, "with_it": 5.31}, "wavenumbers_cm-1": "732i 60 70 111 118 125 143 150 203 236 339 408 470 478 592 663 685 830 886 911 915 1042 2144 2167 2170 2182 2192", "to_the_nearest_spectators_Å": ["H3–Cl(l) 2.45", "Cl9–Cl(l) 3.21", "Cl9–Cl(l) 3.36"], "structure_Å": "Si1 0.00 0.00 1.92; H2 1.25 0.34 2.66; H3 -0.64 1.26 1.45; H4 0.58 -1.50 1.16; Si5 -1.55 -1.10 3.33; H6 -2.91 -1.06 2.74; H7 -1.54 -0.31 4.60; H8 -1.13 -2.50 3.60; Cl9 1.12 -3.01 1.42; Si(s) 0.65 -0.46 -0.62; Si(s) 1.18 -2.83 -1.04; Cl(l) -0.49 3.42 0.31; Cl(l) -0.14 -5.96 1.33; Cl(l) 4.42 -3.66 1.39"}}, "notes_on_the_results": {"doubts": ["Si2H6*, with the layer, moves an atom of the slab by about 1.36 Å, so it doesn't simply lie on the face as that was cut.", "Cl*, with the layer, moves an atom of the slab by about 1.34 Å, so it doesn't simply lie on the face as that was cut.", "HCl*, with the layer, moves an atom of the slab by about 1.78 Å, so it doesn't simply lie on the face as that was cut.", "SiH3SiH2*, with the layer, moves an atom of the slab by about 1.47 Å, so it doesn't simply lie on the face as that was cut.", "The top, with the layer, moves an atom of the slab by about 1.42 Å, so it doesn't simply lie on the face as that was cut."]}, "run_times": ["a search for a fragment's layers with the learned potential PET-MAD (102 atoms): 1,778 s on 16 vCPUs (AMD EPYC).", "anneals by molecular dynamics, and relaxations with a learned potential, and not DFT (94 atoms): 93 s on one shared H100.", "relaxations with a learned potential, and not DFT (94 atoms): 1 s on one shared H100.", "rev-vdW-DF2 relaxation of a slab in our DFT code, 5 runs (94 atoms): 45 to 195 s each on 16 vCPUs (AMD EPYC, Intel Xeon).", "rev-vdW-DF2 single point on a slab in our DFT code, with a search for lower electronic states, 4 runs (94 to 103 atoms): 84 to 581 s each on 16 vCPUs (AMD EPYC, Intel Xeon).", "a search for a fragment's poses with the learned potential PET-MAD (92 atoms): 175 s on 16 vCPUs (AMD EPYC).", "a search for a step's saddles with the learned potential PET-MAD, 2 runs (93 to 103 atoms): 2,039 to 3,451 s each on 16 vCPUs (AMD EPYC, Intel Xeon).", "a search for a fragment's poses among spectators with the learned potential PET-MAD (102 atoms): 913 s on 16 vCPUs (AMD EPYC).", "rev-vdW-DF2 search for a saddle and its ends in our DFT code, with the learned potential PET-MAD choosing the steps (103 atoms): 1,164 s on 16 vCPUs (Intel Xeon).", "r²SCAN+rVV10 single point on a slab in our DFT code, with a search for lower electronic states, 2 runs (94 to 103 atoms): 253 to 399 s each on 16 vCPUs (Intel Xeon).", "optB88-vdW single point on a slab in our DFT code, with a search for lower electronic states, 2 runs (94 to 103 atoms): 60 to 91 s each on 16 vCPUs (Intel Xeon).", "RPBE single point on a slab in our DFT code, with a search for lower electronic states, 2 runs (94 to 103 atoms): 41 to 85 s each on 16 vCPUs (AMD EPYC, Intel Xeon).", "rev-vdW-DF2 force constants of an adsorbate by finite differences in our DFT code, 2 runs (103 atoms): 391 to 732 s each on 16 vCPUs (Intel Xeon)."]}